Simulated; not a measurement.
{"formula": "MgVIr2", "space_group": "P4/mmm", "property": "orbital make-up of the electronic states", "method": {"name": "r²SCAN, with Löwdin's projections of the states", "program": "our DFT code", "known_error": "In our tests on 61 crystals, our DFT code and VASP agreed within 0.05 eV on a centre and 1 point on a share nine times in ten, but another choice of orbitals often changes a share by 10 to 60% of itself, and typically moves a centre by 0.1 eV, or by 0.3 for an early metal's d and 0.7 for a metal's p."}, "notes": ["Our DFT code projects the states on free atoms' orbitals, made orthogonal by Löwdin's method, and our own script averages over energy, so counts and shares are approximate.", "A shell's centre is the mean energy of the middle 80% of its filled states, over all its element's atoms, and its marks are the means around their 10% and 90% points. Its count includes its share of the bonds, so a formally empty shell has one too.", "Energies are from the Fermi level, and states are counted down to −12 eV, or −17 for V 3d. A shell may have gaps between its marks, so its centre is a mean and needn't be a level. Weight in a distant band can pull a mark far out, and the centre too.", "Densities of states are of both spins, and are converged to about 5%, except beside narrow peaks and in dips. Those at the Fermi level are averaged over about 0.1 eV, so beside a steep edge they take in its tail.", "The rest of the states lies in shells that aren't named, such as most elements' outer s, or in no orbital, as between the atoms. Most metals' empty p shells aren't projected on, so their neighbours' counts and shares take in part of that weight.", "These states are calculated without spin–orbit coupling, which would split Ir 5d.", "The remaining notes are on the crystal's structure and ground state.", "r²SCAN can give a metal moments that are too large, or that the real one lacks, and can choose the wrong order."], "caution": "The crystal's structure or ground state is in some doubt; see the notes after the results.", "structure": {"cell": {"a": 2.892, "c": 6.887}, "sites": [["Mg", "1a", 0, 0, 0], ["V", "1b", 0, 0, 0.5], ["Ir", "2h", 0.5, 0.5, 0.2702]], "relaxed_in": "r²SCAN", "starting_structure": "a calculated one from the Alexandria database"}, "values": {"filled_shells": {"V 3d": {"electrons_per_atom": 3.8, "centre_eV": -2.83, "lower_mark_eV": -5.3, "upper_mark_eV": -0.4}, "Ir 5d": {"electrons_per_atom": 8.2, "centre_eV": -3.18, "lower_mark_eV": -5.2, "upper_mark_eV": -1.2}}, "states_at_the_fermi_level_per_eV_per_atom": 0.58, "mean_states_per_eV_per_atom_in_ranges_from_the_fermi_level": {"−1.5 to 0 eV": 0.72, "−0.3 to 0 eV": 0.61, "0 to 0.3 eV": 0.59, "0 to 1.5 eV": 0.81}, "shares_at_the_fermi_level_percent": {"V 3d": 46, "Ir 5d": 38, "the rest": 16}, "states_at_the_fermi_level_per_eV_per_atom_of_its_element": {"V 3d": 1.07, "Ir 5d": 0.44}}, "ground_state": {"method": "r²SCAN", "program": "our DFT code", "energy_above_hull_meV_per_atom": 8, "magnetic_order": "ferromagnetic", "kind_of_order_is_decided_in_this_method": false}, "notes_on_the_results": {"notes": ["Within 1.5 eV of the Fermi level the density of states, per eV and atom and averaged over about 0.1 eV, is highest (1.19) at +1.35 eV. Within 1.5 eV of the Fermi level it is lowest (0.49) at −0.75 eV.", "The remaining notes are on the crystal's structure and ground state.", "Learned potentials relaxed some other structures of this formula and put them higher, and DFT didn't calculate them, so one may still be lower.", "The magnetic order is undecided, since the lowest states are too close to rank with confidence."]}, "run_times": {"this_property": ["Our DFT code, r²SCAN single point with density of states (4 atoms, 720 k-points, 5,290-point k-mesh for the density of states, spin-polarised): 44 s on 4 vCPUs (AMD EPYC).", "Our DFT code, r²SCAN single point with density of states (4 atoms, 2,592 k-points, 5,290-point k-mesh for the density of states, spin-polarised): 24 s on 16 vCPUs (AMD EPYC).", "Together these used 9.3 vCPU-minutes."]}}